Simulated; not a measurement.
{"formula": "AgZnAlF6", "space_group": "P-31c", "property": "Seebeck coefficient against doping and temperature", "of": {"carriers": "holes"}, "method": {"name": "Boltzmann equation at a constant relaxation time, on r²SCAN's bands with spin–orbit coupling", "program": "The DFT code and BoltzTraP2 26.3.1", "known_error": "In our only tests with gaps over 1 eV in r²SCAN, on three oxides and TiCoSb, whose gaps reach 2.2 eV, it fell short of all 14 measured coefficients, typically by a third. Our checks add no k-points between the lines that a note describes, so a value can occasionally be off by several times what they show, above all where many bands cross near an edge, as in a supercell."}, "notes": ["Each mass is that of one parabolic band with as many holes and the same conductivity or Seebeck coefficient.", "The values without an axis are for grains of all orientations side by side.", "While one sign of carrier conducts, the coefficient depends on how the relaxation time changes with energy, and not on its length. The second set of values has scattering in proportion to the density of states, which in doped crystals missed measurements by more, nearly always falling short, and sometimes had the wrong sign.", "Doping only moves the Fermi level in the static crystal's bands, which is crude at 10²¹ per cm³. Phonon drag and polarons are left out, and whether the crystal can be so doped or so heated isn't calculated.", "The remaining notes are on the crystal's structure and ground state.", "r²SCAN puts Cu's and Ag's filled d levels too high, so such a compound's gap is typically 1 to 2 eV too narrow, and can close."], "caution": "Some of these results are doubtful; see the notes after them.", "values": {"net_doping_per_cm3": [1e+18, 1e+19, 1e+20, 1e+21], "seebeck_coefficient_microvolt_per_K": {"300 K": [821, 623, 424, 225], "600 K": [861, 663, 464, 264], "900 K": [878, 679, 481, 281]}, "seebeck_coefficient_with_scattering_by_density_of_states_microvolt_per_K": {"300 K": [797, 599, 401, 206], "600 K": [852, 653, 455, 256], "900 K": [873, 674, 476, 276]}, "seebeck_coefficient_by_axis_microvolt_per_K": {"a": {"300 K": [818, 620, 421, 221], "600 K": [858, 660, 461, 261], "900 K": [875, 677, 478, 278]}, "c": {"300 K": [null, null, null, null], "600 K": [null, null, null, null], "900 K": [null, null, null, null]}}, "conductivity_over_relaxation_time_1e18_per_ohm_m_s": {"300 K": [0.0035, 0.035, 0.34, 3.2], "600 K": [null, null, null, null], "900 K": [null, null, null, null]}, "conductivity_over_relaxation_time_by_axis_1e18_per_ohm_m_s": {"a": {"300 K": [0.0028, 0.028, 0.28, 2.6], "600 K": [0.0015, 0.015, 0.15, 1.4], "900 K": [0.001, 0.01, 0.1, 0.98]}, "c": {"300 K": [null, null, null, null], "600 K": [null, null, null, null], "900 K": [null, null, null, null]}}, "fermi_level_below_the_valence_band_top_eV": {"300 K": [-0.2, -0.14, -0.08, -0.01], "600 K": [-0.45, -0.33, -0.21, -0.08], "900 K": [-0.7, -0.53, -0.35, -0.17]}, "conductivity_mass_in_electron_masses": {"300 K": [8.1, 8.1, 8.2, 8.7], "600 K": [null, null, null, null], "900 K": [null, null, null, null]}, "seebeck_mass_in_electron_masses": {"300 K": [13, 13, 13, 12], "600 K": [8.6, 8.6, 8.6, 8.2], "900 K": [6.5, 6.5, 6.5, 6.3]}, "highest_power_factor_over_relaxation_time_1e10_W_per_m_K2_s": {"300 K": 16, "600 K": null, "900 K": null}, "doping_at_that_power_factor_per_cm3": {"300 K": 1e+21, "600 K": null, "900 K": null}, "seebeck_coefficient_at_that_power_factor_microvolt_per_K": {"300 K": 225, "600 K": null, "900 K": null}, "gap_of_these_bands_eV": 2.95}, "structure": {"cell": {"a": 5.159, "c": 10.248}, "sites": [["Ag", "2b", 0, 0, 0], ["Zn", "2c", "1/3", "2/3", 0.25], ["Al", "2d", "2/3", "1/3", 0.25], ["F", "12i", 0.0313, 0.3894, 0.6501]], "relaxed_in": "r²SCAN", "starting_structure": "a calculated one from the Alexandria database"}, "ground_state": {"method": "r²SCAN", "program": "dft", "energy_above_hull_meV_per_atom": 32, "magnetic_order": "none"}, "notes_on_the_results": {"notes": ["The holes are so heavy that they may hop rather than move in bands, which the calculation assumes.", "The bands have a gap of 2.95 eV, against a gap of 3.03 eV without spin–orbit coupling.", "Within 0.3 eV of their top, the valence bands have maxima at Γ (one valley), at a point near k = (0.33, 0.33, 0.31) (2 valleys, 0.01 eV lower), at Γ (one valley, 0.02 eV lower), at A (one valley, 0.12 eV lower) and further off at other points. Here k is in the reciprocal axes of the conventional cell. Valleys with a barrier of under 15 meV between them count as one. Where two bands cross, the interpolation can make the crossing look like a valley.", "The sums count the calculated bands' states within 1.2 eV of the band edges, with BoltzTraP2's limit on the Fermi function's argument (fd._FD_XMAX) set to 60. For the second set, our script finds the mean squared velocity at each energy in bins of 0.005 meV, on up to eight randomly shifted k-meshes.", "BoltzTraP2 interpolated the bands from 150 k-points that symmetry leaves distinct, and misses further points near the edges by about 1 meV. The crystal's lattice planes lie up to 10.2 Å apart, so each k-point near a band edge was put on a line of 16 across the zone, at right angles to those planes. As a check, the sums were repeated with lines of half as many, and with a Fourier series that is smoother from one line to the next, each time with other random shifts. That changes the given tables of Seebeck coefficients and conductivities by 5% or less, with a coefficient's size taken as at least 86 μV/K and at most 500. Any that it changes by over 5%, or doesn't give, is null, as is an axis's coefficient wherever its conductivity is. So is any mass or power factor that rests on one, or itself changes by over 10%, or whose best doping isn't settled.", "The highest power factor is sought among the dopings of 10¹⁷ to 10²¹ per cm³ that give the coefficient the carriers' own sign, and leave the Fermi level within 0.5 eV of the gap. At 300 K it is still rising at one of those limits."]}, "run_times": {"this_property": ["r²SCAN+SOC single point with band energies, 2 runs (18 atoms, 48 k-points): 21 s (bands at 28 k-points) and 23 s (bands at 44 k-points) on 16 vCPUs (Intel Xeon).", "r²SCAN+SOC single point with band energies (18 atoms, 48 k-points, bands at 112 k-points): 40 s on 16 vCPUs (Intel Xeon).", "BoltzTraP2, band interpolation and Boltzmann transport, 3 runs (18 atoms, 12 bands): from 11 s (150 irreducible k-points) to 16 s (78 irreducible k-points) on 4 vCPUs (AMD EPYC), summing to 40 s.", "BoltzTraP2, band interpolation and search for valleys (18 atoms, 12 bands, 44 irreducible k-points): 3 s on 4 vCPUs (Intel Xeon).", "Together these used 25 vCPU-minutes."]}}